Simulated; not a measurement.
{"material": "Ca(111) on Y₂Si₂O₇(111) (thortveitite structure)", "family": "metal films on ceramics with which they would react", "design": {"metal": "Ca(111)", "substrate": "Y2Si2O7(111)"}, "interface": "Ca(111) on Y₂Si₂O₇(111) (thortveitite structure)", "metal_structure": "fcc", "model": "A clean film on a clean face, at 0 K. It is strained to a common cell with at least six of its atoms to a layer, and never to a smaller one or a multiple of that, even where the two lattices match, so it usually meets the face at many different sites. The work of adhesion is the work to part them, or twice the metal's surface energy if that is less. The contact angle follows from it by the Young–Dupré equation.", "method": "r²SCAN+rVV10 with PAW at 450 eV, in the DFT code. The learned potential PET-MAD searched for the face's reconstruction and the film's placing, and DFT relaxed the lowest that it found, with the ceramic's lower half held and the film's outer layers rigid. There is no dipole correction. Each material's crystal and surface energy, and an insulator's band edges, were calculated once beforehand, and aren't among this design's timed runs.", "check_against_measurements": {"summary": "This method failed its check. On 45 pairs that would react, changes in the work of adhesion were 1.3 J/m² from those of liquid drops, mostly read at second hand, where 0.45 was allowed and predicting none gives 0.94. Under half of the large changes had the right sign. The drops' works were divided by 0.78, for temperature. A real drop lies on the products of its reaction, while this film lies on the unreacted crystal. The angle was not scored, and the height and any barrier are unchecked.", "properties": {}}, "warnings": ["A barrier below about 1 eV may be no barrier at all, since r²SCAN's Fermi level stops near its own conduction edge, which lies up to 0.8 eV below HSE06's."], "work_of_adhesion_J_per_m2": 1.12, "work_to_part_J_per_m2": 1.28, "work_to_part_before_sides_relax_J_per_m2": 2.52, "work_to_part_by_PET_MAD_J_per_m2": 1.22, "given_back_as_sides_relax_J_per_m2": {"film": 0.14, "ceramic": 1.09}, "contact_angle_degrees": 0, "metal_surface_energy_J_per_m2": 0.56, "ceramic_surface_energy_mean_of_both_faces_J_per_m2": 1.54, "first_layer_above_highest_ceramic_atom_angstrom": 0.96, "first_layer_to_nearest_ceramic_atom": {"Ca–O": {"least_angstrom": 2.26, "mean_angstrom": 2.5, "film_atoms": 10, "film_atoms_near_the_least": 9, "near_means_within_angstrom": 0.35}, "Ca–Y": {"least_angstrom": 3.42, "mean_angstrom": 3.58, "film_atoms": 10, "film_atoms_near_the_least": 9, "near_means_within_angstrom": 0.35}, "Ca–Si": {"least_angstrom": 3.01, "mean_angstrom": 3.37, "film_atoms": 10, "film_atoms_near_the_least": 6, "near_means_within_angstrom": 0.35}}, "in_the_top_angstrom_of_a_cell_of_the_bare_face": "3 O, 1 Y and 1 Si", "area_angstrom2": 131.2, "film_principal_strains": [-0.0062, -0.0094], "angle_as_laid_between_film_shortest_in_plane_bond_and_face_shortest_repeat_degrees": 23.5, "k_mesh": [3, 2, 1], "electron_barrier_with_HSE06_edges_eV": 0.8, "ceramic_HSE06_gap_on_its_mesh_eV": 6.62, "barrier_range_over_the_middle_atoms_eV": 0.43, "barrier_definition": "The bulk's HSE06 conduction edge, lined up on the electrostatic potential at the slab's middle atoms, less the slab's r²SCAN+rVV10 Fermi level. The range is the span of those atoms' line-ups. That span is between single sites of a thin, relaxed slab, and isn't the mean's error. In 173 test designs the innermost atoms alone moved the mean by at most about 0.25 eV.", "bulk_HSE06_and_r2SCAN_edges_seconds_on_16_CPUs": 20, "crystals": ["Y₂Si₂O₇ is indexed in C2/m, with a = 6.875 Å, b = 8.963 Å, c = 4.717 Å, β = 101.7°, as DFT relaxed it. It started from the Crystallography Open Database's entry 2013549, which PET-MAD relaxed first."], "structure_relaxed_by_PET_MAD": {"cell_angstrom": [[-0.879, 7.744, 0.0], [-16.944, 0.0, 0.0], [0.0, 0.0, 31.175]], "elements": ["O", "O", "O", "Y", "Y", "Y", "O", "O", "O", "Si", "Si", "Si", "O", "O", "O", "O", "O", "O", "O", "O", "O", "Si", "Si", "Si", "O", "O", "O", "Y", "Y", "Y", "O", "O", "O", "O", "O", "O", "Y", "Y", "Y", "O", "O", "O", "Si", "Si", "Si", "O", "O", "O", "O", "O", "O", "O", "O", "O", "Si", "Si", "Si", "O", "O", "O", "Y", "Y", "Y", "O", "O", "O", "O", "O", "O", "Y", "Y", "Y", "O", "O", "O", "Si", "Si", "Si", "O", "O", "O", "O", "O", "O", "O", "O", "O", "Si", "Si", "Si", "O", "O", "O", "Y", "Y", "Y", "O", "O", "O", "Ca", "Ca", "Ca", "Ca", "Ca", "Ca", "Ca", "Ca", "Ca", "Ca", "Ca", "Ca", "Ca", "Ca", "Ca", "Ca", "Ca", "Ca", "Ca", "Ca", "Ca", "Ca", "Ca", "Ca", "Ca", "Ca", "Ca", "Ca", "Ca", "Ca", "Ca", "Ca", "Ca", "Ca", "Ca", "Ca", "Ca", "Ca", "Ca", "Ca"], "positions_angstrom": [[-10.124, 7.568, 5.5], [-4.476, 7.568, 5.5], [-15.773, 7.568, 5.5], [-9.553, 5.251, 6.072], [-3.905, 5.251, 6.072], [-15.201, 5.251, 6.072], [-11.243, 3.976, 5.797], [-5.594, 3.976, 5.797], [-16.891, 3.976, 5.797], [-8.117, 0.519, 6.473], [-2.469, 0.519, 6.473], [-13.765, 0.519, 6.473], [-8.102, 6.92, 6.782], [-2.454, 6.92, 6.782], [-13.75, 6.92, 6.782], [-6.845, 1.606, 6.3], [-1.197, 1.606, 6.3], [-12.493, 1.606, 6.3], [-8.137, 3.855, 6.63], [-2.489, 3.855, 6.63], [-13.785, 3.855, 6.63], [-6.656, 3.266, 6.777], [-1.007, 3.266, 6.777], [-12.304, 3.266, 6.777], [-9.088, 1.176, 7.596], [-3.44, 1.176, 7.596], [-14.736, 1.176, 7.596], [-11.782, 7.64, 7.173], [-6.134, 7.64, 7.173], [-17.43, 7.64, 7.173], [-10.484, 6.021, 7.923], [-4.836, 6.021, 7.923], [-16.132, 6.021, 7.923], [-11.727, 3.315, 8.317], [-6.079, 3.315, 8.317], [-0.431, 3.315, 8.317], [-9.871, 2.353, 9.202], [-4.222, 2.353, 9.202], [-15.519, 2.353, 9.202], [-5.774, 0.644, 9.217], [-0.126, 0.644, 9.217], [-11.422, 0.644, 9.217], [-9.832, 5.828, 9.404], [-4.184, 5.828, 9.404], [-15.48, 5.828, 9.404], [-8.956, 4.454, 9.479], [-3.308, 4.454, 9.479], [-14.604, 4.454, 9.479], [-8.867, 7.075, 9.834], [-3.219, 7.075, 9.834], [-14.515, 7.075, 9.834], [-7.902, 1.937, 10.352], [-2.263, 1.932, 10.311], [-13.553, 1.866, 10.478], [-7.016, 0.561, 10.251], [-1.378, 0.568, 10.237], [-12.617, 0.518, 10.276], [-11.102, 5.712, 10.45], [-5.41, 5.736, 10.494], [-16.749, 5.717, 10.408], [-6.962, 4.05, 10.35], [-1.335, 4.013, 10.283], [-12.63, 4.029, 10.307], [-10.956, 2.748, 11.178], [-5.193, 2.903, 11.212], [-16.537, 2.844, 11.219], [-6.47, 0.21, 11.742], [-0.8, 0.248, 11.733], [-11.924, 0.167, 11.715], [-11.428, 6.427, 12.566], [-5.701, 6.659, 12.533], [-17.108, 6.575, 12.38], [-7.426, 5.044, 12.4], [-1.675, 4.953, 12.295], [-13.222, 4.99, 12.38], [-10.604, 2.916, 12.75], [-4.781, 2.506, 12.727], [-16.327, 2.927, 12.824], [-9.465, 1.971, 13.398], [-4.07, 1.027, 12.76], [-15.147, 1.999, 13.431], [-10.057, 4.472, 12.785], [-3.633, 3.525, 13.342], [-15.885, 4.523, 13.14], [-9.358, 6.665, 13.547], [-3.67, 6.261, 13.441], [-15.041, 6.855, 13.004], [-8.688, 5.157, 13.409], [-2.744, 4.905, 13.52], [-14.448, 5.386, 13.373], [-6.043, 2.564, 13.748], [-17.6, 2.55, 13.759], [-11.895, 2.807, 13.729], [-7.577, 0.991, 13.443], [-2.015, 0.872, 13.45], [-13.226, 1.129, 13.225], [-8.476, 4.509, 14.884], [-2.042, 4.822, 14.996], [-14.224, 5.204, 14.972], [-24.115, 11.933, 15.495], [-23.226, 8.221, 16.186], [-26.54, 6.273, 16.067], [-27.297, 10.205, 15.855], [-30.324, 7.107, 16.164], [-33.566, 5.031, 15.678], [-30.677, 11.314, 15.792], [-33.911, 8.971, 15.568], [-19.938, 6.564, 16.199], [-20.333, 10.698, 16.252], [-21.819, 12.418, 19.301], [-21.25, 8.561, 19.355], [-24.4, 6.223, 19.271], [-24.896, 10.087, 19.144], [-28.019, 7.839, 19.229], [-31.138, 5.412, 19.37], [-28.495, 11.733, 19.208], [-31.576, 9.318, 19.126], [-34.617, 6.986, 19.189], [-35.097, 10.894, 19.239], [-18.628, 4.947, 22.471], [-19.068, 8.819, 22.471], [-22.193, 6.496, 22.471], [-22.633, 10.368, 22.471], [-25.758, 8.044, 22.471], [-28.883, 5.721, 22.471], [-26.197, 11.917, 22.471], [-29.322, 9.593, 22.471], [-32.447, 7.27, 22.471], [-32.887, 11.142, 22.471], [-23.968, 12.175, 25.675], [-23.528, 8.303, 25.675], [-26.653, 5.979, 25.675], [-27.093, 9.852, 25.675], [-30.218, 7.528, 25.675], [-33.343, 5.205, 25.675], [-30.657, 11.4, 25.675], [-33.782, 9.077, 25.675], [-19.963, 6.754, 25.675], [-20.403, 10.626, 25.675]]}, "structure_relaxed_by_DFT": {"cell_angstrom": [[-0.879, 7.744, 0.0], [-16.944, 0.0, 0.0], [0.0, 0.0, 31.175]], "elements": ["O", "O", "O", "Y", "Y", "Y", "O", "O", "O", "Si", "Si", "Si", "O", "O", "O", "O", "O", "O", "O", "O", "O", "Si", "Si", "Si", "O", "O", "O", "Y", "Y", "Y", "O", "O", "O", "O", "O", "O", "Y", "Y", "Y", "O", "O", "O", "Si", "Si", "Si", "O", "O", "O", "O", "O", "O", "O", "O", "O", "Si", "Si", "Si", "O", "O", "O", "Y", "Y", "Y", "O", "O", "O", "O", "O", "O", "Y", "Y", "Y", "O", "O", "O", "Si", "Si", "Si", "O", "O", "O", "O", "O", "O", "O", "O", "O", "Si", "Si", "Si", "O", "O", "O", "Y", "Y", "Y", "O", "O", "O", "Ca", "Ca", "Ca", "Ca", "Ca", "Ca", "Ca", "Ca", "Ca", "Ca", "Ca", "Ca", "Ca", "Ca", "Ca", "Ca", "Ca", "Ca", "Ca", "Ca", "Ca", "Ca", "Ca", "Ca", "Ca", "Ca", "Ca", "Ca", "Ca", "Ca", "Ca", "Ca", "Ca", "Ca", "Ca", "Ca", "Ca", "Ca", "Ca", "Ca"], "positions_angstrom": [[-10.124, 7.568, 5.5], [-4.476, 7.568, 5.5], [-15.773, 7.568, 5.5], [-9.553, 5.251, 6.072], [-3.905, 5.251, 6.072], [-15.201, 5.251, 6.072], [-11.243, 3.976, 5.797], [-5.594, 3.976, 5.797], [-16.891, 3.976, 5.797], [-8.117, 0.519, 6.473], [-2.469, 0.519, 6.473], [-13.765, 0.519, 6.473], [-8.102, 6.92, 6.782], [-2.454, 6.92, 6.782], [-13.75, 6.92, 6.782], [-6.845, 1.606, 6.3], [-1.197, 1.606, 6.3], [-12.493, 1.606, 6.3], [-8.137, 3.855, 6.63], [-2.489, 3.855, 6.63], [-13.785, 3.855, 6.63], [-6.656, 3.266, 6.777], [-1.007, 3.266, 6.777], [-12.304, 3.266, 6.777], [-9.088, 1.176, 7.596], [-3.44, 1.176, 7.596], [-14.736, 1.176, 7.596], [-11.782, 7.64, 7.173], [-6.134, 7.64, 7.173], [-17.43, 7.64, 7.173], [-10.484, 6.021, 7.923], [-4.836, 6.021, 7.923], [-16.132, 6.021, 7.923], [-11.727, 3.315, 8.317], [-6.079, 3.315, 8.317], [-0.431, 3.315, 8.317], [-9.871, 2.353, 9.202], [-4.222, 2.353, 9.202], [-15.519, 2.353, 9.202], [-5.774, 0.644, 9.217], [-0.126, 0.644, 9.217], [-11.422, 0.644, 9.217], [-9.832, 5.828, 9.404], [-4.184, 5.828, 9.404], [-15.48, 5.828, 9.404], [-8.956, 4.454, 9.479], [-3.308, 4.454, 9.479], [-14.604, 4.454, 9.479], [-8.867, 7.075, 9.834], [-3.219, 7.075, 9.834], [-14.515, 7.075, 9.834], [-7.9, 1.935, 10.313], [-2.251, 1.938, 10.293], [-13.554, 1.881, 10.395], [-7.013, 0.56, 10.266], [-1.372, 0.568, 10.246], [-12.622, 0.531, 10.285], [-11.12, 5.718, 10.411], [-5.43, 5.721, 10.452], [-16.759, 5.729, 10.393], [-6.967, 4.048, 10.388], [-1.322, 4.034, 10.328], [-12.634, 4.038, 10.355], [-10.966, 2.748, 11.173], [-5.201, 2.878, 11.173], [-16.534, 2.828, 11.193], [-6.477, 0.202, 11.746], [-0.797, 0.236, 11.726], [-11.924, 0.176, 11.711], [-11.383, 6.457, 12.585], [-5.676, 6.629, 12.541], [-17.056, 6.623, 12.423], [-7.413, 5.028, 12.376], [-1.595, 4.968, 12.32], [-13.176, 4.954, 12.383], [-10.525, 2.929, 12.725], [-4.726, 2.468, 12.672], [-16.236, 2.898, 12.793], [-9.343, 1.969, 13.249], [-4.048, 0.976, 12.638], [-15.065, 1.908, 13.296], [-10.009, 4.495, 12.734], [-3.462, 3.398, 13.176], [-15.803, 4.493, 13.095], [-9.342, 6.679, 13.548], [-3.692, 6.142, 13.442], [-14.99, 6.842, 13.065], [-8.647, 5.184, 13.415], [-2.7, 4.84, 13.505], [-14.379, 5.367, 13.404], [-5.947, 2.597, 13.724], [-17.476, 2.529, 13.77], [-11.724, 2.79, 13.82], [-7.469, 0.979, 13.542], [-2.003, 0.949, 13.441], [-13.088, 1.082, 13.378], [-8.508, 4.466, 14.859], [-2.085, 4.688, 14.997], [-14.227, 5.12, 14.998], [-24.199, 11.808, 15.608], [-23.189, 8.113, 16.348], [-26.429, 6.267, 16.094], [-27.497, 10.181, 15.73], [-30.288, 6.97, 16.23], [-33.579, 5.021, 15.704], [-30.732, 11.264, 15.888], [-33.9, 8.985, 15.556], [-19.88, 6.534, 16.092], [-20.342, 10.67, 16.376], [-21.84, 12.391, 19.266], [-21.229, 8.516, 19.415], [-24.414, 6.139, 19.374], [-24.928, 10.033, 19.077], [-28.021, 7.825, 19.266], [-31.157, 5.364, 19.407], [-28.509, 11.73, 19.163], [-31.576, 9.269, 19.052], [-34.635, 6.945, 19.184], [-35.051, 10.869, 19.248], [-18.634, 4.928, 22.471], [-19.073, 8.8, 22.471], [-22.198, 6.477, 22.471], [-22.638, 10.349, 22.471], [-25.763, 8.026, 22.471], [-28.888, 5.702, 22.471], [-26.203, 11.898, 22.471], [-29.328, 9.574, 22.471], [-32.453, 7.251, 22.471], [-32.893, 11.123, 22.471], [-23.973, 12.156, 25.674], [-23.533, 8.284, 25.674], [-26.658, 5.96, 25.674], [-27.098, 9.833, 25.674], [-30.223, 7.509, 25.674], [-33.348, 5.186, 25.674], [-30.663, 11.382, 25.674], [-33.788, 9.058, 25.674], [-19.968, 6.735, 25.674], [-20.408, 10.607, 25.674]]}, "work_of_adhesion_is_capped": "The calculated work to part is larger than the metal's own work of cohesion, so the work of adhesion is the latter. The work to part is the interface's, and a margin of under about 0.1 J/m² doesn't settle which would break first.", "notes_on_the_results": {"warnings": ["The ceramic's top, from which the height is taken, is at its highest O, and 0.88 Å above the bare face's. Of the atoms in its outer 1 Å, 7 of 13 O have risen by 0.14 to 0.88 Å, 3 of 3 Si have risen by 0.29 to 0.39 Å, 3 of 13 O have sunk by 0.14 to 0.58 Å and 2 of 3 Y have sunk by 0.12 to 0.19 Å. The rest have kept their heights within 0.1 Å.", "Relaxed from where they part, the two sides would give 1.39 J/m². The work to part is less, since a side lies lower when it's relaxed as it was first made.", "By PET-MAD's energies of known phases, these two would react, by 0.55 eV an atom. This is their contact before any new phase has grown."]}, "run_times": ["search of a film's placings with PET-MAD (139 atoms): 302 s on 16 vCPUs (AMD EPYC).", "r²SCAN+rVV10 relaxation of a slab, 6 runs (40 to 139 atoms): 34 to 2,535 s each on 16 vCPUs (Intel Xeon).", "r²SCAN+rVV10 levels of a slab (139 atoms): 87 s on 16 vCPUs (Intel Xeon)."]}